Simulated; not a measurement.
{"formula": "Sn3GeBr8", "space_group": "R-3m", "property": "band gap", "method": {"name": "HSE06, without phonons or spin–orbit coupling, but for the values that name the coupling", "program": "dft", "known_error": "In our tests on 31 oxides and halides of Zn, Cd, Ga, In, Ge, Sn or Sb, HSE06's gap was nearly always narrower than the measured one, by 0.55 eV on average."}, "notes": ["The change that spin–orbit coupling makes to the gap is from HSE06 made self-consistent with it.", "Coordinates of k are in the reciprocal axes of the conventional cell."], "structure": {"cell": {"a": 8.463, "c": 19.041}, "sites": [["Sn", "9d", 0.5, 0, 0.5], ["Ge", "3b", 0, 0, 0.5], ["Br", "6c", 0, 0, 0.2554], ["Br", "18h", 0.1582, 0.8418, 0.586]], "relaxed_in": "r²SCAN+rVV10", "starting_structure": "a calculated one from the Alexandria database"}, "values": {"band_gap_eV": 2.67, "gap_type": "direct", "valence_top_at": "zone-boundary point k = (0, 0, 1.5)", "conduction_bottom_at": "zone-boundary point k = (0, 0, 1.5)", "least_direct_gap_eV": 2.67, "band_gap_with_spin_orbit_eV": 2.61, "least_direct_gap_with_spin_orbit_eV": 2.61}, "ground_state": {"method": "r²SCAN+rVV10", "program": "dft", "energy_above_hull_meV_per_atom": 49, "band_gap_eV": 2.16, "band_gap_with_spin_orbit_eV": 2.12, "magnetic_order": "none"}, "notes_on_the_results": {"notes": ["The valence bands are as high at the zone-boundary point k = (0, 0.5, 1), to within 0.01 eV."]}, "run_times": {"this_property": ["HSE06 single point with band energies (12 atoms, 3×3×3 k-mesh, bands at 4 k-points): 32 s on 16 vCPUs (Intel Xeon).", "HSE06 single point (12 atoms, 2×2×2 k-mesh): 11 s on 16 vCPUs (Intel Xeon).", "HSE06+SOC single point (12 atoms, 2×2×2 k-mesh): 38 s on 16 vCPUs (Intel Xeon).", "Together these used 22 vCPU-minutes."]}}